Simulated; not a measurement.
{"formula": "CaBiF5", "space_group": "C2/c", "property": "band gap under pressure", "method": {"name": "r²SCAN, from cells of slightly less and more volume with the shape and atoms relaxed, at 0 K", "program": "dft", "known_error": "In our tests of r²SCAN on nine mostly stiff crystals without moments, the gap's dE/d ln V was on average 1.0 eV from the measured one and its dE/dP 7 meV per GPa, though a soft crystal's error per GPa can be many times that."}, "notes": ["The slopes leave out spin–orbit coupling, which can change them.", "The remaining notes are on the crystal's structure and ground state.", "Without spin–orbit coupling, the gap in r²SCAN of a compound of Pb, Bi or Po can be far wider than the real one, as it is in PbTe and Bi₂Te₃.", "With spin–orbit coupling a gap in r²SCAN is usually too narrow, so it needn't be nearer the real one than the gap without."], "caution": "Some of these results are doubtful; see the notes after them.", "structure": {"cell": {"a": 9.687, "b": 7.099, "c": 8.332, "beta": 114.63}, "sites": [["Ca", "4e", 0, 0.4699, 0.25], ["Bi", "4a", 0, 0, 0], ["F", "4e", 0, 0.1358, 0.25], ["F", "8f", 0.0138, 0.3135, 0.9569], ["F", "8f", 0.2497, 0.4672, 0.3643]], "relaxed_in": "r²SCAN", "starting_structure": "a calculated one from the Alexandria database"}, "values": {"gap_slope_with_pressure_meV_per_GPa": null, "gap_slope_with_log_volume_eV": null, "least_direct_gap_slope_with_log_volume_eV": null, "hydrostatic_bulk_modulus_GPa": 51.7}, "ground_state": {"method": "r²SCAN", "program": "dft", "energy_above_hull_meV_per_atom": 137, "band_gap_eV": 4.33, "band_gap_with_spin_orbit_eV": 3.78, "magnetic_order": "none"}, "notes_on_the_results": {"notes": ["With 2% less and more volume (steps of 0.02 in ln V), and the shape and atoms relaxed, the pressure changes by +1.01 and −1.06 GPa, which is a bulk modulus of 51.7 GPa. Each 1% of volume changes a by 0.57%, b by 0.25% and c by 0.45%, and the angles too.", "The r²SCAN gap changes by −34 meV when squeezed and by +43 meV when stretched. Those make no single slope. The squeezed side alone gives a dE/d ln V of 1.71 eV and the stretched side 2.13, and neither counts as a result.", "The least direct gap changes by −34 meV when squeezed and by +42 meV when stretched. Those make no single slope. The squeezed side alone gives a dE/d ln V of 1.70 eV and the stretched side 2.12, and neither counts as a result.", "Its elastic constants didn't settle whether the structure is mechanically stable, and these results are for it with its symmetry kept.", "The remaining notes are on the crystal's structure and ground state.", "Another structure of this formula, one from the Materials Project in space group P2_1/c, lies 99 meV per atom below the crystal."]}, "run_times": {"this_property": ["r²SCAN relaxation in a fixed cell, 9 runs (14 atoms, 144 k-points): from 12 s to 35 s (both of those: 4 steps) on 16 vCPUs, summing to 2.8 min.", "r²SCAN single point with band energies, 3 runs (14 atoms, 45 k-points, bands at 62 k-points): 5 to 8 s each on 16 vCPUs (AMD EPYC), summing to 19 s.", "Together these used 50 vCPU-minutes."]}}